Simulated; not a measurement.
{"step": "Ti(CH3CH(CH3)O)3(NH3)* → Ti(CH3CH(CH3)O)3(NH2)* + H*", "face": "TiN(100)", "about": "Part of a network of reactions for the thermal atomic layer deposition of TiN on itself. The slab was cut from the crystal at rev-vdW-DF2's lattice (a = 4.230 Å), and is 6.4 Å thick, with its lowest 50% of atoms held and N and Ti outermost. In rev-vdW-DF2 it had the lowest surface energy of 6 endings with the film's own formula, of 6 low-index faces that aren't polar, each in its smallest cell. In rev-vdW-DF2's tests of this slab with Cl, CO and an adatom, a finer k-mesh than the energies' moved an energy of adsorption by up to 0.03 eV (1.4%), a wider cell (where the site was the same) by 0.010 eV (0.5%), and more held layers by 0.12 eV (6.2%), where the percentages are of those energies' mean size. Its low work function can bring the program's warning of density in the vacuum, but 7.5 Å more vacuum moved the energies of NH₃, NH₂ and Br by under 0.001 eV (0.1% of their binding). Vibrations are taken on a rigid slab, so by the reduced mass the stretch of a bond to one of its N, other than H's, can be a quarter or more too low.", "method": "Plane-wave PAW DFT in our DFT code. rev-vdW-DF2 made the structures and vibrations, from starts that learned potentials proposed, and r²SCAN+rVV10, optB88-vdW and RPBE are single points on those structures. optB88-vdW is close kin to rev-vdW-DF2, so their agreement shows little, and RPBE has no dispersion, so it binds large fragments too weakly. A star marks what is adsorbed. Each fragment is alone in its cell on a clean face, where a film that grows is crowded and rough. Energies are electronic, with no zero-point energy unless they say so. The slab is Ti60N60, with its lowest 60 atoms held, in a cell of 1.34 nm² by 25 Å, with a dipole correction. Its k-mesh is 2×2 shifted for structures and 2×2 shifted for energies, which are extrapolated from a Gaussian smearing of 0.2 eV. Each energy had a search for lower electronic states. rev-vdW-DF2's also tested for a magnet, and the other methods have spin only where it found one. Wavenumbers are with the slab held still, so by the reduced mass the stretch of a bond to one of its atoms is too low, by up to about half where that atom is much the lighter. Reactants and products are each at their lowest found, and apart, from runs that aren't among those timed here. Atoms count as bonded within 1.22 times the sum of their covalent radii plus 0.1 Å, and hollows of different stacking aren't told apart.", "search": "The learned potential PET-MAD began 18 scans and 40 guesses with the bonds half made, and refined the lowest, which it also tried at 24 other places. Another learned potential climbed from 32 copies of the lowest tops. DFT tried 3 of the lowest paths, and a lower one may exist. Moves between sites and conformers are taken to be faster than the step. One calculator jumped between all these structures, which is the likely cause of any warning on its trajectory's energy.", "known_errors": ["Against 15 barriers of small molecules on Ru, Rh, Ir and NiAl, derived from measurements (three are those of functionals that match molecular beams, one of them RPBE), the mean absolute error was 0.41 eV (46% of the mean size) in rev-vdW-DF2, 0.50 (55%) in r²SCAN+rVV10, 0.35 (39%) in optB88-vdW and 0.16 (18%) in RPBE. On average rev-vdW-DF2 put the 7 from the gas 0.56 eV (77%) too low, the 5 splittings on the surface 0.29 eV (31%) too low and the 3 recombinations 0.28 eV (22%) too high. In rev-vdW-DF2, 29 differences between them of over 0.2 eV (0.87 on average) were 58% off, and 86% had the right sign. So rev-vdW-DF2 missed our pass mark (0.2 eV and 25%, with differences under 50% off and 85% right in sign). RPBE met it. Trends between faces are barely tested. No measured case had a halogen, a precursor or a large ligand, or was on Mo or a silicide.", "In all 26 whole reactions that were checked against tabulated enthalpies (of metal halides, carbonyls and RuO₄), all four methods put the way from the gaseous precursor to the film too far uphill, by a mean 1.6 to 1.9 eV a molecule (47% to 57% of the mean size). Their spread doesn't show this error, and how it's shared among the steps is unknown.", "A random 162 steps were searched again on PET-MAD alone, about three times as hard and from another seed. In rev-vdW-DF2 its top was over 0.1 eV lower (about 14% of a typical barrier) in 24, and that much higher in 11. Only 10 of the lower ones were converged saddles that lead to the products, and those were at most 0.5 eV lower.", "As a test of the program alone, VASP made r²SCAN+rVV10 single points on the same structures for 1099 steps of smaller fragments without spin. Its barriers differed from our DFT code's by a mean 0.004 eV (0.6% of their mean size), and by at most 0.03."], "outcome": "The top is a saddle that was converged on DFT's forces, with a negative curvature along its mode. DFT relaxations from its two sides gave the structures before and after it. Those could stop at 0.05 eV/Å, so either may be a shelf and no true minimum.", "top_above_the_reactants_eV": {"rev-vdW-DF2": 0.59, "r²SCAN+rVV10": 0.57, "optB88-vdW": 0.66, "RPBE": 0.66, "range": "0.09 eV, 15% of their mean size (0.09 eV without RPBE)"}, "reaction_energy_eV": {"rev-vdW-DF2": -0.72, "r²SCAN+rVV10": -1.02, "optB88-vdW": -0.83, "RPBE": -0.67, "range": "0.35 eV, 43% of their mean size (0.30 eV without RPBE)", "signs": "agree"}, "rates": {"about": "By transition-state theory, at kT/h over the highest in free energy of the top and the two sides, with no tunnelling, diffusion or count of equivalent paths. Where two fragments meet, a constant is per site, and is to be multiplied by both coverages. The adsorbate's atoms vibrate harmonically on a rigid slab, with imaginary modes and those under 50 cm⁻¹ raised to that, which understates the entropy of what is loosely bound.", "°C": [200, 300, 400], "forward": {"rev-vdW-DF2_zero_point_change_to_the_top_eV": -0.13, "rev-vdW-DF2_prefactor_over_the_top_at_300_°C_per_s": "1.3e+12", "log10_rate_constant_per_s": {"rev-vdW-DF2": [7.2, 8.0, 8.7], "r²SCAN+rVV10": [7.5, 8.3, 8.9], "optB88-vdW": [6.5, 7.5, 8.2], "RPBE": [6.5, 7.5, 8.2], "range": [1.0, 0.8, 0.7], "range_without_RPBE": [1.0, 0.8, 0.7]}}, "backward": {"rev-vdW-DF2_zero_point_change_to_the_top_eV": 0.02, "rev-vdW-DF2_prefactor_over_the_top_at_300_°C_per_s": "1.1e+13", "log10_rate_constant_per_s": {"rev-vdW-DF2": [-1.1, 1.4, 3.1], "r²SCAN+rVV10": [-4.0, -1.0, 1.1], "optB88-vdW": [-3.0, -0.2, 1.8], "RPBE": [-1.2, 1.3, 3.0], "range": [2.9, 2.4, 2.0], "range_without_RPBE": [2.9, 2.4, 2.0]}}}, "in_rev-vdW-DF2": {"apart": {"Ti(CH3CH(CH3)O)3(NH3)*": "Ti to 1 N and 4 Ti; O to 1 Ti (×3)", "Ti(CH3CH(CH3)O)3(NH2)*": "Ti to 1 N and 4 Ti; O to 1 Ti (×3); N to 1 Ti", "H*": "H to 1 Ti"}, "along_the_path": {"before": {"eV_against_the_top_on_the_structures_mesh": -0.55, "parting_N35–H36_Å": 1.03, "bonded": "Ti to 1 N and 4 Ti; O to 1 Ti (×3)"}, "top": {"eV_against_the_top_on_the_structures_mesh": 0.0, "parting_N35–H36_Å": 1.34, "bonded": "Ti to 1 N and 4 Ti; O to 1 Ti (×3); N to 1 Ti; H to 1 Ti"}, "after": {"eV_against_the_top_on_the_structures_mesh": -0.92, "parting_N35–H36_Å": 2.48, "bonded": "Ti to 1 N and 4 Ti; O to 1 Ti (×3); N to 1 Ti; H to 1 N"}}, "at_the_top": {"bonds_to_the_slab_Å": {"Ti1–N(s)": [1.92], "Ti1–Ti(s)": [2.86, 2.92, 2.94, 3.09], "O12–Ti(s)": [2.12], "O23–Ti(s)": [2.16], "O34–Ti(s)": [2.1], "N35–Ti(s)": [2.44], "H36–Ti(s)": [2.04]}, "own_bonds_Å": {"C2–C6": 1.53, "C6–C8": 1.53, "Ti1–O12": 2.0, "C6–O12": 1.42, "C13–C17": 1.52, "C17–C19": 1.53, "Ti1–O23": 1.98, "C17–O23": 1.42, "C24–C28": 1.53, "C28–C30": 1.53, "Ti1–O34": 1.98, "C28–O34": 1.42, "Ti1–N35": 2.22, "N35–H36": 1.34}, "bader_charge_e": -0.33, "bader_charges_e": {"Ti1": 1.86, "C2": 0.01, "C6": 0.55, "C8": 0.01, "O12": -1.18, "C13": 0.02, "C17": 0.54, "C19": 0.01, "O23": -1.18, "C24": 0.0, "C28": 0.54, "C30": 0.02, "O34": -1.17, "N35": -1.22}, "work_function_eV": {"clean": 3.18, "with_it": 2.4}, "d_band_centre_of_the_bonded_atoms_when_clean_eV": 0.79, "largest_move_of_a_slab_atom_Å": 0.19, "wavenumbers_cm-1": "1386i 44 49 52 69 72 84 92 120 122 135 136 155 168 178 189 210 220 226 229 239 250 252 278 287 304 317 335 342 356 395 402 415 430 437 478 483 502 513 514 554 632 700 818 823 825 884 890 892 902 906 908 941 942 954 1092 1103 1106 1108 1111 1114 1139 1144 1148 1217 1297 1299 1302 1304 1306 1319 1328 1331 1332 1343 1349 1350 1413 1416 1421 1427 1430 1432 1437 1438 1443 1452 1458 1467 1479 1582 2810 2819 2823 2895 2921 2922 2928 2931 2933 2974 2987 2991 2992 2997 3001 3006 3007 3015 3018 3021 3027 3328 3418", "structure_Å": "Ti1 0.00 0.00 1.94; C2 -1.40 -1.61 4.49; H3 -0.34 -1.76 4.75; H4 -2.01 -2.01 5.31; H5 -1.60 -0.53 4.42; C6 -1.73 -2.31 3.17; H7 -2.82 -2.18 2.96; C8 -1.42 -3.81 3.27; H9 -1.99 -4.27 4.09; H10 -1.70 -4.32 2.33; H11 -0.35 -3.97 3.46; O12 -1.01 -1.72 2.10; C13 1.70 3.57 3.40; H14 2.44 4.02 4.09; H15 0.71 3.64 3.87; H16 1.70 4.16 2.47; C17 2.06 2.12 3.11; H18 3.08 2.08 2.68; C19 2.03 1.28 4.38; H20 1.01 1.28 4.82; H21 2.33 0.24 4.18; H22 2.71 1.69 5.14; O23 1.17 1.58 2.14; C24 -2.24 3.29 2.94; H25 -2.46 3.83 3.87; H26 -3.02 3.57 2.21; H27 -1.25 3.61 2.58; C28 -2.26 1.78 3.17; H29 -1.65 1.58 4.08; C30 -3.67 1.26 3.41; H31 -3.68 0.17 3.56; H32 -4.12 1.74 4.30; H33 -4.30 1.50 2.54; O34 -1.66 1.07 2.10; N35 1.61 -1.51 2.23; H36 1.26 -2.37 1.26; H37 1.31 -2.11 3.00; H38 2.62 -1.38 2.34; Ti(s) -1.10 -1.87 0.00; Ti(s) 2.01 -1.09 -0.14; Ti(s) -1.78 1.11 0.00; Ti(s) 1.21 1.85 0.00; N(s) 0.09 -0.03 0.03"}}, "notes": ["Whatever has over nine atoms other than H is in a wider cell than the rest. Each energy is taken against its own cell's clean slab."], "run_times": ["a search for a fragment's poses with the learned potential PET-MAD (158 atoms): 1,637 s on 16 vCPUs (AMD EPYC).", "a search for a step's saddles with the learned potential PET-MAD (158 atoms): 2,730 s on 16 vCPUs (Intel Xeon).", "rev-vdW-DF2 search for a saddle and its ends in our DFT code, with the learned potential PET-MAD choosing the steps (158 atoms): 2,121 s on 16 vCPUs (AMD EPYC).", "rev-vdW-DF2 relaxation of a slab in our DFT code (120 atoms): 53 s on 16 vCPUs (AMD EPYC).", "rev-vdW-DF2 single point on a slab in our DFT code, with a search for lower electronic states, 3 runs (120 to 158 atoms): 85 to 949 s each on 16 vCPUs (AMD EPYC, Intel Xeon).", "r²SCAN+rVV10 single point on a slab in our DFT code, with a search for lower electronic states, 2 runs (120 to 158 atoms): 297 to 318 s each on 16 vCPUs (Intel Xeon).", "optB88-vdW single point on a slab in our DFT code, with a search for lower electronic states, 2 runs (120 to 158 atoms): 54 to 63 s each on 16 vCPUs (AMD EPYC).", "RPBE single point on a slab in our DFT code, with a search for lower electronic states, 2 runs (120 to 158 atoms): 45 to 48 s each on 16 vCPUs (AMD EPYC, Intel Xeon).", "searches for saddles and their ends with a learned potential, and not DFT (158 atoms): 30 s on one shared H100.", "rev-vdW-DF2 force constants of an adsorbate by finite differences in our DFT code, 7 runs (158 atoms): 637 to 2,687 s each on 16 vCPUs (AMD EPYC, Intel Xeon)."]}